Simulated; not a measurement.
{"formula": "Cs2Ba3(P2O7)2", "space_group": "P2_12_12_1", "property": "relaxed structure and ground state", "method": {"name": "r²SCAN", "program": "dft", "in_general": "The crystal is relaxed with density functional theory in a plane-wave PAW code, using r²SCAN, a meta-GGA functional, with spin. DFT starts from a learned potential's guess (PET-MAD or PET-OMat) where that lies near the starting structure, and from the starting structure too where the guess goes far. A few collinear magnetic orders are tried wherever a moment survives, and the relaxation keeps the starting symmetry unless such an order lowers it. All this is at 0 K, for perfectly ordered crystals, without zero-point energy, spin–orbit coupling, a Hubbard U or long-range dispersion forces."}, "values": {"volume_Å3_per_atom": 17.77, "density_g_per_cm3": 4.17, "formation_energy_eV_per_atom": -2.846, "cohesive_energy_eV_per_atom": 5.49, "band_gap_eV": 5.53, "least_direct_gap_eV": 5.53, "magnetic_order": "none"}, "structure": {"cell": {"a": 9.017, "b": 9.641, "c": 18.807}, "sites": [["Cs", "4a", 0.0825, 0.1936, 0.127], ["Cs", "4a", 0.2288, 0.6663, 0.8285], ["Ba", "4a", 0.0644, 0.0309, 0.508], ["Ba", "4a", 0.0842, 0.1464, 0.8854], ["Ba", "4a", 0.2501, 0.6671, 0.1631], ["P", "4a", 0.0197, 0.8731, 0.0109], ["P", "4a", 0.1058, 0.9564, 0.714], ["P", "4a", 0.1195, 0.9558, 0.2951], ["P", "4a", 0.2153, 0.5902, 0.4936], ["O", "4a", 0.0034, 0.4832, 0.7254], ["O", "4a", 0.0318, 0.3076, 0.5585], ["O", "4a", 0.0361, 0.4877, 0.2299], ["O", "4a", 0.0463, 0.7649, 0.0681], ["O", "4a", 0.0886, 0.8145, 0.6809], ["O", "4a", 0.1139, 0.0735, 0.6598], ["O", "4a", 0.1162, 0.7156, 0.5045], ["O", "4a", 0.1173, 0.4655, 0.458], ["O", "4a", 0.1475, 0.9936, 0.3728], ["O", "4a", 0.1451, 0.9767, 0.0012], ["O", "4a", 0.1661, 0.3898, 0.9369], ["O", "4a", 0.1761, 0.8095, 0.2803], ["O", "4a", 0.2202, 0.4657, 0.0626], ["O", "4a", 0.2284, 0.0584, 0.2499]], "relaxed_in": "r²SCAN", "starting_structure": "a measured one from the Crystallography Open Database", "before_relaxation": {"space_group": "P2_12_12_1", "cell": {"a": 9.017, "b": 9.606, "c": 18.689}, "sites": [["Cs", "4a", 0.0827, 0.1917, 0.1283], ["Cs", "4a", 0.2325, 0.6683, 0.8304], ["Ba", "4a", 0.0671, 0.0263, 0.5092], ["Ba", "4a", 0.0837, 0.147, 0.8845], ["Ba", "4a", 0.2485, 0.6662, 0.163], ["P", "4a", 0.0193, 0.8733, 0.0101], ["P", "4a", 0.1033, 0.9589, 0.7141], ["P", "4a", 0.1192, 0.9559, 0.2944], ["P", "4a", 0.2122, 0.5924, 0.4945], ["O", "4a", 0.0076, 0.4829, 0.7265], ["O", "4a", 0.0327, 0.3072, 0.5587], ["O", "4a", 0.0329, 0.4915, 0.2318], ["O", "4a", 0.0467, 0.7639, 0.0676], ["O", "4a", 0.0872, 0.817, 0.68], ["O", "4a", 0.1141, 0.0754, 0.6603], ["O", "4a", 0.1149, 0.7193, 0.5041], ["O", "4a", 0.1158, 0.4661, 0.4591], ["O", "4a", 0.1437, 0.9924, 0.3729], ["O", "4a", 0.1456, 0.9754, 0.0007], ["O", "4a", 0.1679, 0.3882, 0.9384], ["O", "4a", 0.1747, 0.8087, 0.2803], ["O", "4a", 0.225, 0.4612, 0.0643], ["O", "4a", 0.2344, 0.0559, 0.2519]]}}, "measured": ["The calculation began from the structure of COD 7037898 (Li et al., Dalton Transactions, 2016, doi:10.1039/c5dt05026j)."], "notes_on_the_results": {"notes": ["Relaxed Cs₂Ba₃(P₂O₇)₂: space group P2_12_12_1, 92 atoms in the primitive cell, 17.77 Å³ per atom, 4.17 g/cm³", "Neighbours: Cs1 has 11 O at 2.96 to 3.67 Å and 5 P at 3.44 to 3.83 Å [1 more O at 3.81 Å]. Cs2 has 10 O at 3.06 to 3.56 Å [1 more O at 3.84 Å]. Ba1 has 8 O at 2.62 to 3.08 Å. Ba2 has 7 O at 2.57 to 2.96 Å [3 more O at 3.59 to 3.64 Å]. Ba3 has 7 O at 2.68 to 2.90 Å [distorted BaO₇ pentagonal bipyramid]. P1, P2 and P4 have 4 O at 1.51 to 1.65 Å. P3 has 4 O (1 at 1.51, 2 at 1.53 and 1 at 1.63 Å) and 1 Cs at 3.44 Å. O1, O2, O4, O6, O10 and O11 have 1 P at 1.52 to 1.53 Å, 2 Ba at 2.62 to 2.92 Å and 1 Cs at 3.21 to 3.52 Å. O3 has 1 P at 1.51 Å, 1 Ba at 2.88 Å and 3 Cs (1 at 3.18, 1 at 3.46 and 1 at 3.51 Å). O5 has 1 P at 1.51 Å, 1 Ba at 2.57 Å and 2 Cs at 3.14 and 3.37 Å. O7 has 1 P at 1.52 Å, 2 Ba at 2.83 and 3.08 Å and 2 Cs at 3.06 and 3.67 Å. O8 and O14 have 2 P at 1.63 to 1.65 Å (132 to 135° apart) and 2 Cs at 2.96 to 3.26 Å. O9 has 1 P at 1.53 Å, 2 Ba at 2.67 and 2.78 Å and 2 Cs at 3.56 Å. O12 and O13 have 1 P at 1.52 to 1.53 Å, 2 Ba at 2.68 to 2.96 Å and 1 Cs at 3.12 to 3.15 Å. The shortest Ba–P distance is 3.32 Å.", "Formation energy: −2.846 eV per atom, from bcc Cs (space group Im-3m), bcc Ba (space group Im-3m), black P (space group Cmce; measured enthalpies usually start from red P or else from white P, which lies higher) and O₂ molecules.", "Magnetism: no moments survive from a start with parallel spins.", "Band gap (r²SCAN): 5.53 eV, direct, at Γ. The valence bands are as high at the zone-boundary point k = (0, 0, 0.5), to within 0.01 eV. Here k is in the reciprocal axes of the conventional cell."]}, "run_times": {"this_calculation": ["The learned potential PET-MAD, first guess at the structure, which DFT may not use (92 atoms): 31 s on 4 vCPUs (AMD EPYC).", "r²SCAN single point, 2 runs (92 atoms): 45 s (8 k-points, spin-polarised) and 86 s (24 k-points) on 16 vCPUs.", "r²SCAN relaxation (92 atoms, 8 k-points, 6 steps): 53 s on 16 vCPUs (AMD EPYC).", "r²SCAN single point with band energies, 2 runs (92 atoms, 8 k-points): 75 s (bands at 28 k-points) and 88 s (bands at 9 k-points) on 16 vCPUs (AMD EPYC).", "Together these used 95 vCPU-minutes."]}}